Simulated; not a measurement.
{"series": "The ions of WCp₃₋ₙHₙ, in the gas", "what_changes": "the number of Cp ligands that H replaces, n", "about": "These values are gathered from the members' own records, and the series may have further members that aren't given here. A pair of members is compared in the methods that have both. The methods disagree on it if two put it in opposite orders, each by more than any stated margin, and it's otherwise too close to tell if one is within that margin. Signs are counted likewise. A percentage is null where the mean size is within the margin. Agreement between methods doesn't show that they're right.", "quantities": [{"quantity": "the vertical ionisation energy, in eV", "methods_and_checks": ["Single points in PySCF, in a triple-zeta basis with diffuse functions (quadruple zeta for CCSD(T)), on ωB97X-D3(BJ) structures, with a shared spin–orbit shift and, unless the value is vertical, zero-point energy. A member may never have been made. The check that follows covers only the members that are marked as within it. On 24 measured vertical ionisation energies of transition metals' compounds (d⁰ and d¹⁰ halides and oxides, metallocenes and two carbonyls), ωB97M-V is off by a mean of 0.22 eV (2.3%), which passes the limit of 5% that was set beforehand, as do its trends."], "members": [{"member": "WCp2H", "ωB97M-V": 5.99, "PBE0-D3(BJ)": 6.01, "r²SCAN-D4": 6.06, "B2GP-PLYP-D3(BJ)": 6.12}, {"member": "WCpH2", "note": "The methods disagree on the spin of WCpH2: the doublet is lower in B2GP-PLYP-D3(BJ), by up to 0.05 eV. The relaxed WCpH2 is taken as the quartet in every method. ", "ωB97M-V": 7.41, "PBE0-D3(BJ)": 7.41, "r²SCAN-D4": 7.4, "B2GP-PLYP-D3(BJ)": 7.35, "CCSD(T)": 7.45}, {"member": "WH3", "ωB97M-V": 8.61, "PBE0-D3(BJ)": 8.68, "r²SCAN-D4": 8.73, "B2GP-PLYP-D3(BJ)": 8.58, "CCSD(T)": 8.67}], "agreement": {"margin": 0.05, "all methods": {"on_each_member's_sign": {"agree": 3, "disagree": 0}, "on_each_pair's_order": {"agree": 3, "disagree": 0}}, "PBE0-D3(BJ) against ωB97M-V": {"on_each_member's_sign": {"agree": 3, "disagree": 0}, "on_each_pair's_order": {"agree": 3, "disagree": 0}, "mean_difference": 0.03, "mean_absolute_difference_as_percent_of_the_mean_size": 0.4, "mean_absolute_difference_in_changes_between_members_as_percent_of_their_mean_size": 2.7}, "r²SCAN-D4 against ωB97M-V": {"on_each_member's_sign": {"agree": 3, "disagree": 0}, "on_each_pair's_order": {"agree": 3, "disagree": 0}, "mean_difference": 0.06, "mean_absolute_difference_as_percent_of_the_mean_size": 0.9, "mean_absolute_difference_in_changes_between_members_as_percent_of_their_mean_size": 5.0}, "B2GP-PLYP-D3(BJ) against ωB97M-V": {"on_each_member's_sign": {"agree": 3, "disagree": 0}, "on_each_pair's_order": {"agree": 3, "disagree": 0}, "mean_difference": 0.0133, "mean_absolute_difference_as_percent_of_the_mean_size": 1.0, "mean_absolute_difference_in_changes_between_members_as_percent_of_their_mean_size": 7.3}, "CCSD(T) against ωB97M-V": {"on_each_member's_sign": {"agree": 2, "disagree": 0}, "on_each_pair's_order": {"agree": 1, "disagree": 0}, "mean_difference": 0.05, "mean_absolute_difference_as_percent_of_the_mean_size": 0.6, "mean_absolute_difference_in_changes_between_members_as_percent_of_their_mean_size": 1.7}}}, {"quantity": "the adiabatic ionisation energy, in eV", "methods_and_checks": ["Single points in PySCF, in a triple-zeta basis with diffuse functions (quadruple zeta for CCSD(T)), on ωB97X-D3(BJ) structures, with a shared spin–orbit shift and, unless the value is vertical, zero-point energy. A member may never have been made. Each ion has the lowest form that any start reached. Other isomers weren't searched for, and may lie lower. The check that follows covers only the members that are marked as within it. On 23 measured adiabatic ionisation energies of transition metals' compounds (small oxides, carbonyls, Cp compounds and three monofluorides), ωB97M-V is off by a mean of 0.22 eV (2.9%), which passes the limit of 5% that was set beforehand, as do its trends."], "members": [{"member": "WCp2H", "ωB97M-V": 5.86, "PBE0-D3(BJ)": 5.89, "r²SCAN-D4": 5.94, "B2GP-PLYP-D3(BJ)": 5.98}, {"member": "WCpH2", "note": "The methods disagree on the spin of WCpH2: the doublet is lower in B2GP-PLYP-D3(BJ), by up to 0.05 eV. The relaxed WCpH2 is taken as the quartet in every method. Its own record has more doubts.", "ωB97M-V": 6.87, "PBE0-D3(BJ)": 6.75, "r²SCAN-D4": 6.73, "B2GP-PLYP-D3(BJ)": 6.69, "CCSD(T)": 6.79}, {"member": "WH3", "note": "WH3⁺ has 1 new H–H contact at a bonding distance (0.81 Å). So this value isn't comparable with an intact ion's. The triplet of WH3⁺ lies too close to its quintet to be sure of its spin.", "ωB97M-V": 8.62, "PBE0-D3(BJ)": 8.57, "r²SCAN-D4": 8.69, "B2GP-PLYP-D3(BJ)": 8.55, "CCSD(T)": 8.5}], "agreement": {"margin": 0.05, "all methods": {"on_each_member's_sign": {"agree": 3, "disagree": 0}, "on_each_pair's_order": {"agree": 3, "disagree": 0}}, "PBE0-D3(BJ) against ωB97M-V": {"on_each_member's_sign": {"agree": 3, "disagree": 0}, "on_each_pair's_order": {"agree": 3, "disagree": 0}, "mean_difference": -0.0467, "mean_absolute_difference_as_percent_of_the_mean_size": 0.9, "mean_absolute_difference_in_changes_between_members_as_percent_of_their_mean_size": 5.4}, "r²SCAN-D4 against ωB97M-V": {"on_each_member's_sign": {"agree": 3, "disagree": 0}, "on_each_pair's_order": {"agree": 3, "disagree": 0}, "mean_difference": 0.00333, "mean_absolute_difference_as_percent_of_the_mean_size": 1.4, "mean_absolute_difference_in_changes_between_members_as_percent_of_their_mean_size": 8.0}, "B2GP-PLYP-D3(BJ) against ωB97M-V": {"on_each_member's_sign": {"agree": 3, "disagree": 0}, "on_each_pair's_order": {"agree": 3, "disagree": 0}, "mean_difference": -0.0433, "mean_absolute_difference_as_percent_of_the_mean_size": 1.7, "mean_absolute_difference_in_changes_between_members_as_percent_of_their_mean_size": 10.9}, "CCSD(T) against ωB97M-V": {"on_each_member's_sign": {"agree": 2, "disagree": 0}, "on_each_pair's_order": {"agree": 1, "disagree": 0}, "mean_difference": -0.1, "mean_absolute_difference_as_percent_of_the_mean_size": 1.3, "mean_absolute_difference_in_changes_between_members_as_percent_of_their_mean_size": 2.3}}}, {"quantity": "the adiabatic electron affinity, in eV", "methods_and_checks": ["Single points in PySCF, in a triple-zeta basis with diffuse functions (quadruple zeta for CCSD(T)), on ωB97X-D3(BJ) structures, with a shared spin–orbit shift and, unless the value is vertical, zero-point energy. A member may never have been made. Each ion has the lowest form that any start reached. Other isomers weren't searched for, and may lie lower. The check that follows covers only the members that are marked as within it. On 36 measured adiabatic electron affinities of transition metals' compounds (mostly oxides and carbonyls, with only two halides), ωB97M-V is off by a mean of 0.20 eV (9.8%), which passes the limit of 12% that was set beforehand, as do its trends."], "members": [{"member": "WCp2H", "ωB97M-V": 0.5, "PBE0-D3(BJ)": 0.54, "r²SCAN-D4": 0.58, "B2GP-PLYP-D3(BJ)": 0.76}, {"member": "WCpH2", "note": "The methods disagree on the spin of WCpH2: the doublet is lower in B2GP-PLYP-D3(BJ), by up to 0.05 eV. The relaxed WCpH2 is taken as the quartet in every method. Its own record has more doubts.", "ωB97M-V": 0.81, "PBE0-D3(BJ)": 0.79, "r²SCAN-D4": 0.85, "B2GP-PLYP-D3(BJ)": 0.93, "CCSD(T)": 0.96}, {"member": "WH3", "ωB97M-V": 0.87, "PBE0-D3(BJ)": 0.89, "r²SCAN-D4": 0.84, "B2GP-PLYP-D3(BJ)": 0.8, "CCSD(T)": 0.94}], "agreement": {"margin": 0.05, "all methods": {"on_each_member's_sign": {"agree": 3, "disagree": 0}, "on_each_pair's_order": {"agree": 1, "disagree": 1, "too_close_to_tell": 1}}, "PBE0-D3(BJ) against ωB97M-V": {"on_each_member's_sign": {"agree": 3, "disagree": 0}, "on_each_pair's_order": {"agree": 3, "disagree": 0}, "mean_difference": 0.0133, "mean_absolute_difference_as_percent_of_the_mean_size": 3.7, "mean_absolute_difference_in_changes_between_members_as_percent_of_their_mean_size": 16.2}, "r²SCAN-D4 against ωB97M-V": {"on_each_member's_sign": {"agree": 3, "disagree": 0}, "on_each_pair's_order": {"agree": 2, "disagree": 0, "too_close_to_tell": 1}, "mean_difference": 0.03, "mean_absolute_difference_as_percent_of_the_mean_size": 6.9, "mean_absolute_difference_in_changes_between_members_as_percent_of_their_mean_size": 29.7}, "B2GP-PLYP-D3(BJ) against ωB97M-V": {"on_each_member's_sign": {"agree": 3, "disagree": 0}, "on_each_pair's_order": {"agree": 1, "disagree": 1, "too_close_to_tell": 1}, "mean_difference": 0.103, "mean_absolute_difference_as_percent_of_the_mean_size": 20.6, "mean_absolute_difference_in_changes_between_members_as_percent_of_their_mean_size": 89.2}, "CCSD(T) against ωB97M-V": {"on_each_member's_sign": {"agree": 2, "disagree": 0}, "on_each_pair's_order": {"agree": 0, "disagree": 0, "too_close_to_tell": 1}, "mean_difference": 0.11, "mean_absolute_difference_as_percent_of_the_mean_size": 13.1, "mean_absolute_difference_in_changes_between_members_as_percent_of_their_mean_size": 133.3}}}, {"quantity": "the peak of the total cross section for ionisation by electrons, in Å²", "methods_and_checks": ["The binary-encounter-Bethe (BEB) model, on PySCF's Hartree–Fock orbitals with its threshold moved to DFT's ionisation energy, or on G₀W₀'s levels from ωB97X-D3(BJ). Both have core potentials beyond Ne. On 1 measured peak cross section of a transition metal's compound, BEB on Hartree–Fock's levels is off by 0.30 Å² (2.0%), but that is too few to judge."], "members": [{"member": "WCp2H", "BEB on Hartree–Fock's levels": 28.1, "BEB on G₀W₀'s levels": 32.8}, {"member": "WCpH2", "note": "The methods disagree on the spin of WCpH2: the doublet is lower in B2GP-PLYP-D3(BJ), by up to 0.05 eV. The relaxed WCpH2 is taken as the quartet in every method. ", "BEB on Hartree–Fock's levels": 16.5, "BEB on G₀W₀'s levels": 18.9}, {"member": "WH3", "BEB on Hartree–Fock's levels": 7.04, "BEB on G₀W₀'s levels": 7.99}], "agreement": {"BEB on G₀W₀'s levels against BEB on Hartree–Fock's levels": {"on_each_member's_sign": {"agree": 3, "disagree": 0}, "on_each_pair's_order": {"agree": 3, "disagree": 0}, "mean_difference": 2.68, "mean_absolute_difference_as_percent_of_the_mean_size": 15.6, "mean_absolute_difference_in_changes_between_members_as_percent_of_their_mean_size": 17.8}}}, {"quantity": "the mean static electronic polarisability, in Å³", "methods_and_checks": ["ωB97M-V without its VV10 term, in PySCF, with all electrons in x2c-TZVPPall and diffuse functions. The polarisability is the electronic part alone, from the dipole in small static fields. The check that follows covers only the members that are marked as within it. On 16 measured polarisabilities (of hydrides, halides, three metallocenes and OsO4), ωB97M-V is off by a mean of 0.31 Å³ (3.6%), which passes the limit of 6% that was set beforehand, as do its trends."], "members": [{"member": "WCp2H", "ωB97M-V": 21.0}, {"member": "WCpH2", "note": "The methods disagree on the spin of WCpH2: the doublet is lower in B2GP-PLYP-D3(BJ), by up to 0.05 eV. The relaxed WCpH2 is taken as the quartet in every method. ", "ωB97M-V": 14.3}, {"member": "WH3", "ωB97M-V": 7.65}]}]}